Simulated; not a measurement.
{"formula": "Sr2Si", "space_group": "Fm-3m", "property": "effective masses", "method": {"name": "r²SCAN without spin–orbit coupling or phonons, as the bare bands' conductivity masses, averaged over each edge's carriers at 300 K", "program": "The DFT code and BoltzTraP2 26.3.1", "known_error": "In our tests against HSE06 with spin–orbit coupling, r²SCAN's mean masses were 8% off for the electrons of 12 semiconductors and 13% off for the holes of nine, which were mostly too light."}, "notes": ["The distance to the next band is the least at one k-point, among the states within 0.1 eV of the edge.", "Spin–orbit coupling splits a degenerate valence top, and in our tests on nine cubic crystals made the holes' density-of-states mass 1.8 times lighter."], "values": {"electron_mass_mₑ": 0.68, "electron_density_of_states_mass_mₑ": 1.4, "effective_density_of_conduction_states_at_300_K_per_cm3": 4.1e+19, "conduction_bottom_at": "X", "distance_to_the_next_conduction_band_eV": 1.3, "hole_mass_mₑ": 1.7, "hole_density_of_states_mass_mₑ": 5.6, "effective_density_of_valence_states_at_300_K_per_cm3": 3.3e+20, "valence_top_at": "X", "distance_to_the_next_valence_band_eV": 0.0}, "structure": {"cell": {"a": 7.629}, "sites": [["Sr", "8c", 0.25, 0.25, 0.25], ["Si", "4a", 0, 0, 0]], "relaxed_in": "r²SCAN", "starting_structure": "a calculated one from the Alexandria database"}, "ground_state": {"method": "r²SCAN", "program": "dft", "energy_above_hull_meV_per_atom": 6, "magnetic_order": "none"}, "notes_on_the_results": {"notes": ["Two bands meet at the valence top.", "The remaining notes are on the crystal's structure and ground state.", "The crystal lies 6 meV per atom above another structure of this formula, a measured one (COD 1520913) in space group Pnma.", "At its size, the gap in r²SCAN is typically 20 to 40% too narrow, by our tests, and can be under half the real one."]}, "run_times": {"this_property": ["r²SCAN single point with band energies, 6 runs (3 atoms, 6×6×6 k-mesh): from 5 s (bands at 29 k-points) to 13 s (bands at 320 k-points) on 4 vCPUs (AMD EPYC), summing to 51 s.", "BoltzTraP2, band interpolation and Boltzmann transport (3 atoms, 3 bands, 277 irreducible k-points): 15 s on 4 vCPUs (AMD EPYC).", "Together these used 4.4 vCPU-minutes."]}}